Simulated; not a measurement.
{"formula": "Eu7Cl2F12", "space_group": "P-6", "property": "magnetic ground state among collinear orders", "method": {"name": "r²SCAN", "program": "dft", "known_error": "On compounds whose moments are Eu's in our tests, it told rightly whether a magnet has a net moment or is an antiferromagnet in 40 of 65, gave a net moment to 25 of the 51 antiferromagnets, and gave moments to all 6 that have no magnetic order. Its competing phases and elements may have used one too. Put on one zero, their energies agreed within 0.13 meV per atom in nine of ten, but about one magnetic run in fifty ended in another state."}, "notes": ["The moments are spins alone, and a site's is that within a sphere whose radius is about 0.4 of its atom's shortest bond.", "A label such as Eu1 counts that element's sites, in the structure's order.", "r²SCAN can make the volume of a compound of divalent Eu 5% too small.", "r²SCAN puts europium's filled 4f states too high, so the real gap may be much wider than r²SCAN's."], "caution": "Some of these results are doubtful; see the notes after them.", "values": {"magnetic_order": "ferromagnetic", "kind_of_order_is_decided_in_this_method": false, "net_moment_μB_per_formula_unit": 49.0, "magnetisation_T": 1.7, "site_moments_μB": {"Eu1": 6.73, "Eu2": 6.74, "Eu3": 6.76}, "list_of_orders": [{"order": "parallel spins", "energy_meV_per_magnetic_atom": 0}, {"order": "spins opposed in none of the Eu1–Eu2 pairs at 3.67 Å, none of the Eu1–Eu1 pairs at 3.89 Å, all of the Eu2–Eu3 pairs at 4.08 Å, none of the Eu1–Eu2 pairs at 5.35 Å, none of the Eu2–Eu2 pairs at 5.70 Å and none of the Eu3–Eu3 pairs at 5.75 Å", "energy_meV_per_magnetic_atom": 0.0}, {"order": "spins opposed in none of the Eu1–Eu2 pairs at 3.67 Å, none of the Eu1–Eu1 pairs at 3.89 Å, 1/3 of the Eu2–Eu3 pairs at 4.08 Å, none of the Eu1–Eu2 pairs at 5.35 Å, none of the Eu2–Eu2 pairs at 5.70 Å and 2/3 of the Eu3–Eu3 pairs at 5.75 Å", "energy_meV_per_magnetic_atom": 0.2}, {"order": "spins opposed in none of the Eu1–Eu2 pairs at 3.67 Å, all of the Eu1–Eu1 pairs at 3.89 Å, half of the Eu2–Eu3 pairs at 4.08 Å, all of the Eu1–Eu2 pairs at 5.35 Å, 1/3 of the Eu2–Eu2 pairs at 5.70 Å and 1/3 of the Eu3–Eu3 pairs at 5.75 Å", "energy_meV_per_magnetic_atom": 1.4}]}, "structure": {"cell": {"a": 9.98, "c": 3.894}, "sites": [["Eu", "1a", 0, 0, 0], ["Eu", "3j", 0.4104, 0.1119, 0], ["Eu", "3k", 0.1148, 0.7119, 0.5], ["Cl", "1c", "1/3", "2/3", 0], ["Cl", "1f", "2/3", "1/3", 0.5], ["F", "3j", 0.1192, 0.2762, 0], ["F", "3j", 0.4303, 0.3688, 0], ["F", "3k", 0.0479, 0.4353, 0.5], ["F", "3k", 0.2153, 0.1203, 0.5]], "relaxed_in": "r²SCAN", "starting_structure": "a calculated one from the Materials Project"}, "ground_state": {"method": "r²SCAN", "program": "dft", "energy_above_hull_meV_per_atom": 0}, "notes_on_the_results": {"notes": ["By their coarse meshes of k-points, the list's energies can be several meV off.", "The magnetic order is undecided, since the lowest states are too close to rank with confidence. One of them has a net moment of 7.0 μB per formula unit, and the values are for another. The pairs that F bridges at over 140° are Eu–F–Eu at 5.35 Å (155°).", "This is the lowest state found from 30 collinear starts. The list's distances and energies, per Eu, are from rougher runs with fewer k-points, on the structure relaxed from parallel spins. With the full k-points, and relaxed only where that promised a gain, the best other state lies within 0.1 meV per Eu of it. The gap depends on the order: in r²SCAN and on the same k-points, another state, with a net moment of 7.0 μB per formula unit, has a gap that is 0.14 eV wider. In the rougher runs, an opposed order at +1.4 meV per Eu has a gap in r²SCAN that is 0.23 eV wider than parallel spins'. The list leaves out further states, from +0.2 up."]}}